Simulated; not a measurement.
{"formula": "SrMg2(AsO4)2", "space_group": "P-1", "property": "electronic permittivity and Born charges", "method": {"name": "HSE06 perturbation theory, with the ions held, on the structure from r²SCAN", "program": "dft", "known_error": "In our tests of HSE06 on 19 crystals without moments, the electronic permittivity was typically 2% from the measured one, and at worst 35% too low."}, "notes": ["The indices and the reflectance, at normal incidence, hold well below the gap and above the vibrations, and the polarisability is by Clausius and Mossotti's relation. A single permittivity is a mean over directions, and the single index and the reflectance follow from the mean electronic permittivity. The principal indices are listed lowest first, and the birefringence is their spread.", "Tensors have x along a and y in the plane of a and b, and a Born tensor is that of the atom at its site's listed position, with a row for each direction of the field. An element's sites are numbered in the structure's order.", "The structure's stability wasn't tested in HSE06.", "The remaining notes are on the crystal's structure and ground state.", "The gap in r²SCAN is typically 20 to 30% too narrow, by our tests."], "structure": {"cell": {"a": 5.64, "b": 7.094, "c": 9.41, "alpha": 111.51, "beta": 100.95, "gamma": 98.58}, "sites": [["Sr", "2i", 0.2487, 0.2, 0.447], ["Mg", "2i", 0.1358, 0.8567, 0.0582], ["Mg", "2i", 0.4812, 0.3876, 0.1606], ["As", "2i", 0.103, 0.5779, 0.2579], ["As", "2i", 0.3455, 0.0238, 0.8019], ["O", "2i", 0.105, 0.9461, 0.8685], ["O", "2i", 0.1218, 0.399, 0.0833], ["O", "2i", 0.1562, 0.8178, 0.2614], ["O", "2i", 0.1706, 0.475, 0.7004], ["O", "2i", 0.2385, 0.9913, 0.6152], ["O", "2i", 0.3472, 0.5448, 0.3758], ["O", "2i", 0.4383, 0.1215, 0.1931], ["O", "2i", 0.4782, 0.7379, 0.0623]], "relaxed_in": "r²SCAN", "starting_structure": "a guess, made by putting other elements into another crystal's structure, and relaxing or resizing it with learned potentials"}, "values": {"electronic_permittivity": 2.8, "refractive_index": 1.67, "principal_refractive_indices": [1.662, 1.67, 1.692], "birefringence": 0.03, "reflectance_below_the_gap": 0.064, "electronic_polarisability_Å3_per_formula_unit": 15.0, "electronic_permittivity_tensor": [[2.86, 0.01, 0.01], [0.01, 2.76, 0.01], [0.01, 0.01, 2.79]], "born_charges_e": [{"site": "Sr", "mean": 2.6, "tensor": [[2.44, 0.12, -0.08], [0.12, 2.58, 0.21], [0.04, 0.03, 2.78]]}, {"site": "Mg1", "mean": 2.12, "tensor": [[2.22, 0.01, -0.04], [0.16, 2.02, -0.37], [0.18, 0.01, 2.11]]}, {"site": "Mg2", "mean": 2.13, "tensor": [[2.29, -0.15, 0.13], [-0.11, 2.16, 0.19], [-0.23, 0.07, 1.96]]}, {"site": "As1", "mean": 3.28, "tensor": [[3.37, -0.03, 0.05], [-0.12, 3.38, 0.09], [0.04, 0.04, 3.1]]}, {"site": "As2", "mean": 3.26, "tensor": [[3.52, 0.02, 0.13], [0.03, 2.97, -0.14], [0.07, -0.09, 3.29]]}, {"site": "O1", "mean": -1.74, "tensor": [[-2.07, -0.22, 0.26], [-0.21, -1.55, 0.35], [0.23, 0.21, -1.58]]}, {"site": "O2", "mean": -1.64, "tensor": [[-1.49, 0.07, 0.03], [0.1, -1.49, -0.34], [0.13, -0.4, -1.95]]}, {"site": "O3", "mean": -1.67, "tensor": [[-1.3, 0.02, 0.05], [-0.04, -2.33, 0.04], [0.01, -0.04, -1.4]]}, {"site": "O4", "mean": -1.68, "tensor": [[-2.29, -0.24, 0.11], [-0.24, -1.35, -0.17], [0.15, -0.1, -1.42]]}, {"site": "O5", "mean": -1.59, "tensor": [[-1.41, -0.03, -0.17], [-0.01, -1.35, 0.35], [-0.17, 0.36, -2.0]]}, {"site": "O6", "mean": -1.71, "tensor": [[-1.87, 0.15, -0.35], [0.15, -1.56, 0.07], [-0.44, 0.13, -1.69]]}, {"site": "O7", "mean": -1.73, "tensor": [[-1.93, 0.35, 0.01], [0.33, -1.87, 0.07], [0.05, 0.06, -1.38]]}, {"site": "O8", "mean": -1.64, "tensor": [[-1.48, -0.06, -0.13], [-0.16, -1.61, -0.35], [-0.06, -0.3, -1.82]]}]}, "ground_state": {"method": "r²SCAN", "program": "dft", "energy_above_hull_meV_per_atom": 0, "magnetic_order": "none"}, "run_times": {"this_property": ["HSE06 single point (26 atoms, 12 k-points): 23 s on 16 vCPUs (Intel Xeon).", "HSE06 DFPT permittivity and Born charges with their ground state (26 atoms, 12 k-points, further k-points of its own for the field's response): 76 s on 16 vCPUs (AMD EPYC).", "Together these used 26 vCPU-minutes."]}}